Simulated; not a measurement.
{"formula": "LiSi2N3", "space_group": "Cmc2_1", "property": "spontaneous polarisation and its reversal", "method": {"name": "r²SCAN, by the Berry phase along a path from a relaxed non-polar structure, at 0 K", "program": "The DFT code, with our own scripts for that structure, the path, the branch and the barrier", "known_error": "No measurement tests this route's polarisation, but those of 22 ferroelectric phases were typically 28% from the measured ones in our tests."}, "notes": ["The polarisation by this route is the change from the reference, a non-polar structure halfway to the reversed crystal, on the one branch that the Berry phase follows over 7 points of a path from there to the crystal, which are interpolated and not relaxed. It is the charge that this route carries, and one that moves other atoms, or turns whole molecules, can give another size or the opposite sign.", "The reference was relaxed with its symmetry held, and is given with its own axes, origin and order of sites.", "The shifts of the crystal's sites run from the reference to the crystal, and are measured from the mean of the N atoms.", "The reference is the top of the path. Another route could be easier.", "The ideal field comes from the path's steepest slope of the energy against the polarisation, with the whole crystal turning over at once. Real crystals switch at far lower fields, by moving the walls between domains, if they don't break down first.", "Of three far references that were found, DFT was given only the two that a learned potential, PET-OMat, chose after relaxing each itself. No value here is the potential's.", "References were sought only in the crystal's primitive cell. An antipolar order that needs a larger cell wasn't tried, and could lie far lower, even below the crystal.", "The remaining notes are on the crystal's structure and ground state.", "The gap in r²SCAN is typically 20 to 30% too narrow, by our tests."], "caution": "Some of these results are doubtful; see the notes after them.", "structure": {"cell": {"a": 9.206, "b": 5.286, "c": 4.778}, "sites": [["Li", "4a", 0, 0.159, 0], ["Si", "8b", 0.1658, 0.3366, 0.4875], ["N", "4a", 0, 0.2255, 0.5666], ["N", "8b", 0.1981, 0.3606, 0.126]], "relaxed_in": "r²SCAN", "starting_structure": "a calculated one from the Materials Project"}, "values": {"spontaneous_polarisation_μC_per_cm2": null, "switching_barrier_upper_bound_meV_per_atom": 287, "polar_well_depth_upper_bound_meV_per_atom": 287, "ideal_switching_field_upper_bound_MV_per_cm": 64.2, "polarisation_by_this_route_μC_per_cm2": 136, "its_components_along_the_axes_μC_per_cm2": {"c": -136}, "quanta_between_branches_μC_per_cm2": {"c": 65.8}, "shifts_along_the_polarisation_Å": {"Li": 0.51, "Si": 0.57, "N1": 0.19, "N2": -0.09}, "reference_band_gap_eV": 3.93, "reference_energy_above_the_crystal_meV_per_atom": 287, "reference_structure": {"space_group": "Cmcm", "cell": {"a": 9.617, "b": 5.511, "c": 4.083}, "sites": [["Li", "4c", 0, 0.1553, 0.25], ["Si", "8g", 0.1623, 0.6706, 0.25], ["N", "4c", 0, 0.7811, 0.25], ["N", "8g", 0.1907, 0.3562, 0.25]]}}, "ground_state": {"method": "r²SCAN", "program": "dft", "energy_above_hull_meV_per_atom": 0, "magnetic_order": "none"}, "notes_on_the_results": {"notes": ["The polarisation is given as this route's and not as the crystal's, since the route breaks covalent bonds of N and Si, and so doesn't show that a field could reverse the crystal.", "The path has a gap at every point that was calculated.", "The search went on to far references, which take a large shear, or a shift of over 1.2 Å for some atom or 0.56 Å as a root mean square. Their paths' values are printed only for comparison, since a real crystal may well not switch by so long a route.", "A far one, in space group Cccm, lies 993 meV per atom above the crystal. Its unrelaxed path's barrier is 1250 meV per atom, and it carries 28.3 μC/cm².", "A far one, in space group Cmmm, lies 1100 meV per atom above the crystal. It gives no polarisation, since it has no gap, or one under 0.15 eV, in r²SCAN (whose gaps are usually too narrow)."]}, "run_times": {"this_property": ["r²SCAN relaxation, 5 runs (12 atoms): from 7 s (80 k-points, 2 steps) to 13 s (90 k-points, 11 steps) on 4 vCPUs (AMD EPYC), summing to 49 s.", "r²SCAN relaxation, 3 runs (12 atoms): from 5 s (200 k-points, 4 steps) to 12 s (300 k-points, 9 steps) on 16 vCPUs (AMD EPYC), summing to 26 s.", "r²SCAN single point, 2 runs (12 atoms): 8 s (360 k-points) and 11 s (420 k-points) on 4 vCPUs (AMD EPYC).", "r²SCAN single point with band energies, 5 runs (12 atoms): from 5 s (80 k-points, bands at 17 k-points) to 10 s (200 k-points, bands at 62 k-points) on 4 vCPUs (AMD EPYC), summing to 37 s.", "r²SCAN single point with band energies (12 atoms, 200 k-points, bands at 215 k-points): 6 s on 16 vCPUs (AMD EPYC).", "r²SCAN single point with Berry-phase polarisation, 7 runs (12 atoms, 150 k-points): 6 to 7 s each on 4 vCPUs (AMD EPYC), summing to 43 s.", "r²SCAN single point with Berry-phase polarisation, 11 runs (12 atoms, 10×10×10 k-mesh): 6 to 13 s each on 16 vCPUs (AMD EPYC), summing to 1.9 min.", "The learned potential PET-OMat, screening of polarisation-switching paths (12 atoms, 3 paths): 23 s on 4 vCPUs (AMD EPYC).", "Together these used 51 vCPU-minutes."]}}